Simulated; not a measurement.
{"material": "amorphous SiO₂/largely crystalline HfO₂ with an oxide layer of 75% Gd and 25% Be", "family": "dipole layers between amorphous silica and largely crystalline hafnia", "design": {"dopant": "Be", "codopant": "Gd", "share": 75}, "added_cations_1e14_per_cm2": {"Be": 1.81, "Gd": 5.44}, "method": "Learned potentials made this structure. NEP89 quenched the two films, and PET-MAD relaxed them, and then, with every mass set to 25 u, melted the middle of the stack at 5000 K, held it at 3200 K for 4.5 ps, cooled it to 1400 K in 9 ps and then to 100 K, and relaxed it. r²SCAN in VASP at 420 eV (PAW, Γ point, dipole correction) then relaxed it for up to 12 steps, towards 0.12 eV/Å. Atoms tagged 0 stayed where the potentials put them, and those tagged 2 moved as one body. A threshold shift is the vacuum step of a blank, which is the same stack with a layer of HfO₂, less this stack's. The learned potential is poor for open 4f shells, so it melted Y in place of Gd, and only the DFT relaxation tells the two apart. There Gd is trivalent, with its 4f electrons held in the core, so their levels are left out of the gap. Our DFT code has no PAW file of Eu, Gd or Yb with 4f in the core, so VASP calculated these cells. The undoped ones are our DFT code's.", "check_against_measurements": "This method missed its check: for six elements, differences between mean shifts were 0.32 V off, where 0.25 was allowed and predicting no change gives 0.44. That supports a large change's direction, and not its size. The other quantities are unchecked. No measured shift was compared for Be. Measured with Gd alone, in other stacks: about −0.35 V from a cap of unknown dose, though +0.11 V without the gate's silicon overlayer (Caraveo-Frescas et al., Applied Physics Letters, 2012).", "limits": "There is no silicon channel, gate metal or fixed charge, and the layer was put at the interface by hand. The potentials have no explicit long-range electrostatics. PET-MAD's energies favour large dipoles more than r²SCAN's do, so it probably exaggerates differences between layers. The slab's free faces can set its gap. The melt's height is fixed by an assumed volume for each oxide, which the added thickness mostly repeats.", "note": "This is one small glass. Its step scatters from glass to glass by 0.6 to 1.2 V, depending on the layer, so only the mean of many is a prediction. A state's shares are of its weight inside VASP's PAW spheres, and another division would give other shares.", "zero_of_the_shifts": "The blank only adds HfO₂ to HfO₂, which should shift nothing, yet its vacuum step lies 0.26 ± 0.05 V from that of the stack with no layer, for an unknown cause. So the zero of these shifts is unsure by about that much, and those from the blank were mostly more negative than the measured ones.", "threshold_shift_of_all_cells_V": {"mean": -0.339, "standard_error": 0.062, "cells": 125, "mean_from_the_stack_with_no_layer": -0.072}, "r2SCAN": {"vacuum_step_hafnia_less_silica_eV": -1.613, "slab_gap_eV": 3.568, "highest_filled_state_shares": {"O": 0.83, "Si": 0.0, "Hf": 0.0, "Gd": 0.16, "Be": 0.0}, "lowest_empty_state_shares": {"O": 0.15, "Si": 0.0, "Hf": 0.85, "Gd": 0.0, "Be": 0.0}, "threshold_shift_V": 0.879, "largest_force_left_eV_per_angstrom": 0.113, "dopants": {"Be": {"effective_coordination_number": 3.27, "oxygen_bond_angstrom": 1.595, "share_of_its_oxygens_on_Si": 0.14, "share_of_its_oxygens_on_Hf": 0.71}, "Gd": {"effective_coordination_number": 4.7, "oxygen_bond_angstrom": 2.243, "share_of_its_oxygens_on_Si": 0.42, "share_of_its_oxygens_on_Hf": 0.58}}, "Si_O_Si_bridges": 43, "oxygens_on_one_Si": 10, "O_O_bonds": 0}, "structure_from_the_learned_potentials": {"cell_angstrom": [10.5, 10.5, 29.0], "elements": "O O Si O O O O O O O Si O O O Si Si O O Si Si O O Si Si O O Si O Si Si O Si Si Si Si Si O Si Si O Si O Si O O O O O Si O O O O O O Si O O O O O O O Si O O Si O O O O O O Hf Hf Hf O O O Hf O O O O O Hf O O O Hf Hf Hf O O O Hf O O O O O Hf O O O O O O O Hf O O O O Hf O Hf O O Hf Hf O O O Hf O O O O O Hf O Hf Hf Hf Hf O Hf O O O Hf O Hf O O O O O Gd Gd O Be Gd Be O O O Gd Gd Gd O O", "tags": "1010001011010010111101101000001110001111111110101111000010000010000101112211222121112211111212222121121221212212111112122111222222211112111222211111111111111111111", "positions_angstrom": [[8.618, 8.747, 10.241], [10.096, 2.97, 6.232], [2.715, 9.272, 10.579], [10.276, 7.886, 8.356], [8.275, 9.634, 7.712], [0.673, 5.413, 7.474], [8.454, 5.048, 10.453], [6.567, 9.819, 5.567], [1.044, 6.314, 9.941], [2.53, 3.129, 13.61], [7.968, 6.648, 6.581], [5.465, 8.964, 11.561], [10.433, 0.871, 7.777], [6.603, 4.826, 8.574], [5.954, 7.512, 12.026], [10.237, 1.318, 6.222], [4.89, 3.977, 13.151], [8.388, 0.029, 12.152], [7.604, 1.395, 11.697], [1.574, 4.952, 10.604], [8.426, 7.992, 5.726], [3.524, 2.729, 11.252], [6.432, 3.919, 12.662], [3.906, 7.888, 8.132], [2.3, 8.202, 11.642], [9.047, 0.356, 5.598], [1.273, 0.52, 8.608], [5.052, 3.951, 6.752], [8.095, 9.594, 6.1], [8.754, 8.41, 8.664], [6.257, 3.958, 11.04], [4.99, 10.432, 12.0], [3.07, 2.777, 9.708], [2.573, 0.771, 6.068], [4.541, 2.48, 7.203], [5.128, 10.182, 6.233], [3.47, 0.054, 11.366], [0.197, 1.997, 16.444], [8.674, 8.908, 11.879], [7.486, 7.922, 12.534], [6.854, 5.175, 10.145], [6.097, 0.93, 11.274], [3.424, 3.783, 12.485], [2.52, 4.28, 9.465], [2.552, 5.099, 11.922], [2.347, 10.496, 7.504], [7.224, 2.414, 12.982], [4.578, 6.407, 7.983], [9.359, 3.707, 10.233], [0.286, 3.991, 10.98], [6.203, 6.548, 10.714], [8.596, 2.324, 10.756], [7.896, 7.128, 8.15], [5.435, 1.147, 6.914], [3.135, 2.264, 6.407], [9.962, 4.317, 7.195], [9.872, 8.266, 12.719], [4.354, 2.448, 8.809], [2.32, 7.533, 7.893], [6.473, 6.124, 6.224], [8.878, 5.3, 6.471], [1.109, 0.936, 5.387], [3.836, 8.674, 9.535], [0.96, 6.769, 8.368], [9.624, 3.639, 8.642], [4.681, 8.892, 7.118], [5.628, 5.337, 7.375], [1.799, 1.865, 9.33], [3.78, 10.468, 5.309], [0.22, 5.854, 14.199], [4.825, 0.15, 13.618], [1.388, 9.898, 9.784], [5.765, 5.759, 21.681], [7.02, 2.257, 23.262], [8.444, 0.27, 17.966], [3.322, 4.292, 18.27], [8.488, 5.762, 21.867], [5.766, 2.258, 21.68], [5.728, 0.509, 23.637], [3.036, 0.406, 18.308], [5.726, 7.514, 23.636], [1.74, 3.74, 19.421], [9.067, 2.199, 18.493], [9.894, 9.295, 17.887], [0.473, 4.01, 23.629], [9.604, 7.51, 22.155], [1.768, 0.61, 19.89], [10.25, 7.505, 19.958], [7.628, 6.098, 18.679], [5.212, 10.298, 15.764], [8.806, 7.51, 17.777], [7.022, 9.256, 23.262], [4.526, 4.094, 20.044], [3.24, 2.26, 21.876], [5.768, 9.255, 21.679], [9.603, 4.01, 22.154], [0.474, 0.509, 23.629], [6.887, 0.721, 19.261], [8.49, 9.259, 21.868], [4.697, 9.619, 17.793], [9.317, 1.158, 16.232], [4.352, 7.512, 22.167], [9.993, 5.823, 17.906], [8.17, 7.508, 23.685], [2.915, 4.01, 23.689], [7.468, 8.847, 18.616], [5.727, 4.012, 23.637], [2.21, 6.034, 18.321], [8.167, 4.01, 23.681], [1.765, 9.259, 23.262], [9.81, 4.083, 20.018], [0.473, 7.51, 23.629], [4.83, 8.34, 15.473], [8.384, 7.396, 15.947], [5.902, 5.685, 19.499], [5.42, 1.98, 15.66], [0.363, 2.181, 19.534], [0.516, 5.754, 21.673], [0.922, 2.045, 15.029], [1.766, 5.758, 23.261], [7.022, 5.76, 23.262], [4.975, 7.535, 19.963], [4.449, 0.449, 20.04], [4.752, 5.739, 17.889], [9.603, 0.511, 22.156], [3.238, 9.262, 21.876], [2.914, 0.51, 23.691], [3.239, 5.761, 21.875], [0.513, 2.258, 21.674], [8.169, 0.508, 23.684], [4.354, 0.511, 22.168], [9.722, 0.368, 20.01], [5.692, 2.265, 19.589], [0.592, 9.375, 19.544], [5.789, 9.373, 19.506], [4.354, 4.012, 22.165], [6.897, 3.759, 19.143], [8.646, 4.187, 18.001], [3.379, 0.745, 16.212], [0.515, 9.255, 21.674], [8.486, 2.259, 21.868], [1.767, 2.259, 23.261], [2.912, 7.51, 23.69], [0.643, 5.618, 19.515], [4.238, 2.248, 18.161], [2.19, 9.033, 18.33], [7.782, 3.956, 16.319], [3.161, 3.634, 16.426], [1.108, 1.374, 17.681], [2.468, 0.793, 14.111], [8.708, 6.542, 14.035], [2.994, 6.586, 15.072], [4.353, 7.201, 14.498], [1.496, 4.364, 15.123], [4.112, 2.327, 16.411], [7.07, 0.123, 16.423], [1.778, 9.427, 14.473], [0.021, 3.582, 16.819], [3.473, 7.529, 17.11], [1.477, 7.628, 13.494], [7.482, 2.18, 15.296], [5.059, 6.904, 13.174], [7.384, 4.956, 13.364]]}, "structure_after_r2SCAN": {"cell_angstrom": [10.5, 10.5, 29.0], "elements": "O O Si O O O O O O O Si O O O Si Si O O Si Si O O Si Si O O Si O Si Si O Si Si Si Si Si O Si Si O Si O Si O O O O O Si O O O O O O Si O O O O O O O Si O O Si O O O O O O Hf Hf Hf O O O Hf O O O O O Hf O O O Hf Hf Hf O O O Hf O O O O O Hf O O O O O O O Hf O O O O Hf O Hf O O Hf Hf O O O Hf O O O O O Hf O Hf Hf Hf Hf O Hf O O O Hf O Hf O O O O O Gd Gd O Be Gd Be O O O Gd Gd Gd O O", "tags": "1010001011010010111101101000001110001111111110101111000010000010000101112211222121112211111212222121121221212212111112122111222222211112111222211111111111111111111", "positions_angstrom": [[8.601, 8.78, 10.227], [10.096, 2.97, 6.232], [2.706, 9.289, 10.554], [10.276, 7.886, 8.356], [8.275, 9.634, 7.712], [0.673, 5.413, 7.474], [8.456, 5.069, 10.445], [6.567, 9.819, 5.567], [1.034, 6.318, 9.94], [2.48, 3.163, 13.582], [7.968, 6.648, 6.581], [5.457, 9.008, 11.476], [10.433, 0.871, 7.777], [6.603, 4.826, 8.574], [5.938, 7.56, 11.958], [10.237, 1.318, 6.222], [4.86, 3.998, 13.15], [8.344, 0.079, 12.127], [7.564, 1.437, 11.644], [1.568, 4.956, 10.592], [8.426, 7.992, 5.726], [3.518, 2.752, 11.255], [6.389, 3.954, 12.638], [3.906, 7.888, 8.132], [2.32, 8.229, 11.634], [9.047, 0.356, 5.598], [1.273, 0.52, 8.608], [5.052, 3.951, 6.752], [8.095, 9.594, 6.1], [8.754, 8.41, 8.664], [6.22, 4.014, 11.022], [4.976, 10.468, 11.931], [3.07, 2.781, 9.708], [2.573, 0.771, 6.068], [4.541, 2.48, 7.203], [5.128, 10.182, 6.233], [3.449, 0.09, 11.316], [0.118, 1.948, 16.34], [8.645, 8.963, 11.855], [7.45, 7.987, 12.505], [6.86, 5.208, 10.128], [6.068, 0.971, 11.195], [3.399, 3.814, 12.481], [2.514, 4.283, 9.453], [2.54, 5.128, 11.907], [2.347, 10.496, 7.504], [7.166, 2.446, 12.916], [4.578, 6.407, 7.983], [9.356, 3.726, 10.226], [0.286, 3.989, 10.976], [6.229, 6.604, 10.656], [8.575, 2.354, 10.727], [7.896, 7.128, 8.15], [5.435, 1.147, 6.914], [3.135, 2.264, 6.407], [9.962, 4.317, 7.195], [9.847, 8.345, 12.697], [4.354, 2.448, 8.809], [2.32, 7.533, 7.893], [6.473, 6.124, 6.224], [8.878, 5.3, 6.471], [1.109, 0.936, 5.387], [3.825, 8.692, 9.518], [0.96, 6.769, 8.368], [9.624, 3.639, 8.642], [4.681, 8.892, 7.118], [5.628, 5.337, 7.375], [1.805, 1.858, 9.335], [3.78, 10.468, 5.309], [0.14, 5.897, 14.166], [4.827, 0.159, 13.548], [1.365, 9.895, 9.779], [5.719, 5.749, 21.56], [6.974, 2.247, 23.141], [8.379, 0.247, 17.894], [3.269, 4.271, 18.183], [8.442, 5.751, 21.746], [5.719, 2.248, 21.559], [5.682, 0.498, 23.516], [2.97, 0.406, 18.204], [5.68, 7.504, 23.515], [1.662, 3.722, 19.292], [8.988, 2.178, 18.419], [9.838, 9.29, 17.819], [0.427, 4.0, 23.507], [9.558, 7.499, 22.034], [1.702, 0.618, 19.777], [10.184, 7.493, 19.836], [7.575, 6.084, 18.638], [5.153, 10.303, 15.692], [8.764, 7.499, 17.787], [6.976, 9.246, 23.141], [4.457, 4.078, 19.945], [3.194, 2.25, 21.755], [5.722, 9.244, 21.557], [9.556, 3.999, 22.033], [0.428, 0.499, 23.508], [6.807, 0.715, 19.152], [8.444, 9.248, 21.747], [4.638, 9.625, 17.698], [9.25, 1.092, 16.166], [4.306, 7.502, 22.045], [9.932, 5.789, 17.815], [8.123, 7.497, 23.564], [2.868, 3.999, 23.567], [7.421, 8.844, 18.583], [5.68, 4.002, 23.516], [2.149, 6.002, 18.222], [8.121, 3.999, 23.559], [1.718, 9.248, 23.141], [9.757, 4.073, 19.916], [0.426, 7.499, 23.508], [4.81, 8.35, 15.367], [8.306, 7.434, 15.972], [5.839, 5.666, 19.403], [5.35, 1.963, 15.584], [0.301, 2.172, 19.418], [0.47, 5.743, 21.551], [0.815, 2.017, 14.911], [1.72, 5.747, 23.14], [6.975, 5.749, 23.14], [4.904, 7.526, 19.843], [4.388, 0.442, 19.944], [4.703, 5.693, 17.801], [9.557, 0.5, 22.035], [3.191, 9.252, 21.755], [2.867, 0.5, 23.57], [3.192, 5.751, 21.754], [0.466, 2.247, 21.553], [8.123, 0.498, 23.562], [4.308, 0.5, 22.046], [9.673, 0.361, 19.917], [5.632, 2.251, 19.489], [0.542, 9.379, 19.439], [5.72, 9.371, 19.403], [4.308, 4.002, 22.044], [6.832, 3.755, 19.093], [8.566, 4.171, 17.946], [3.315, 0.743, 16.128], [0.468, 9.244, 21.553], [8.44, 2.248, 21.747], [1.72, 2.249, 23.139], [2.866, 7.499, 23.568], [0.586, 5.595, 19.403], [4.181, 2.234, 18.077], [2.142, 9.039, 18.255], [7.642, 3.937, 16.31], [3.098, 3.61, 16.358], [1.05, 1.361, 17.578], [2.396, 0.776, 13.985], [8.627, 6.601, 14.041], [2.983, 6.574, 14.993], [4.329, 7.205, 14.41], [1.404, 4.375, 15.082], [4.041, 2.309, 16.322], [6.988, 0.116, 16.373], [1.743, 9.415, 14.519], [-0.102, 3.53, 16.725], [3.453, 7.52, 17.036], [1.436, 7.638, 13.475], [7.429, 2.174, 15.214], [5.036, 6.928, 13.088], [7.359, 4.963, 13.35]]}, "run_times": ["melt and quench of 2 cells with the learned potential PET-MAD, 64 runs (163 atoms): 2,070 to 7,181 s each on 4 vCPUs (AMD EPYC, Intel Xeon).", "r²SCAN relaxation in VASP, 127 runs (163 atoms): 736 to 7,932 s each on 16 vCPUs (AMD EPYC, Intel Xeon).", "HSE06 single point in VASP, 4 runs (163 atoms): 1,262 to 3,246 s each on 16 vCPUs (AMD EPYC)."]}